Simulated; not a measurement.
{"formula": "AgPuF5", "space_group": "C2/c", "property": "magnetic ground state among collinear orders", "method": {"name": "r²SCAN", "program": "dft", "known_error": "On compounds of Ce, Yb and the actinides in our tests, it told rightly whether a magnet has a net moment or is an antiferromagnet in 29 of 41, and gave moments to 30 of 43 that have no magnetic order."}, "notes": ["The moments are spins alone, and a site's is that within a sphere whose radius is about 0.4 of its atom's shortest bond.", "The values with spin–orbit coupling rest on a further run, with no atom moved and the spins started along c. All the others leave it out. A small change in an actinide's spin doesn't show that the coupling matters little.", "A partly filled 5f shell has several states in r²SCAN, and a calculation can end in one that is up to 0.1 eV per atom above the lowest, with another gap and another ranking of the magnetic orders.", "The moments on plutonium are the spins alone, without the orbital moment, which opposes the spin and is usually as large or larger. The real moments on plutonium, and their order, may be quite different, or they may vanish.", "r²SCAN puts the filled 5f levels of plutonium too high and the empty ones too low, so the real gap may be much wider than r²SCAN's, as it was by 1.5 to 2 eV in our tests of three dioxides."], "caution": "Some of these results are doubtful; see the notes after them.", "values": {"magnetic_order": "ferromagnetic", "kind_of_order_is_decided_in_this_method": false, "net_moment_μB_per_formula_unit": 4.0, "magnetisation_T": 0.46, "site_moments_μB": {"Pu": 3.49}, "with_spin_orbit": {"sizes_of_spin_moments_μB": {"Pu": 3.33}, "net_spin_moment_μB_per_formula_unit": 3.84}, "without_it_on_the_same_k_points": {"sizes_of_spin_moments_μB": {"Pu": 3.49}, "net_spin_moment_μB_per_formula_unit": 4.0}, "list_of_orders": [{"order": "parallel spins", "energy_meV_per_magnetic_atom": 0}, {"order": "spins opposed in none of the Pu–Pu pairs at 4.25 Å, all at 4.88 Å and all at 6.34 Å", "energy_meV_per_magnetic_atom": 0.7}, {"order": "spins opposed in none of the Pu–Pu pairs at 4.25 Å, half at 4.88 Å and half at 6.34 Å", "energy_meV_per_magnetic_atom": 0.7}, {"order": "spins opposed in half of the Pu–Pu pairs at 4.25 Å, half at 4.88 Å and half at 6.34 Å", "energy_meV_per_magnetic_atom": 1.6}, {"order": "spins opposed in all of the Pu–Pu pairs at 4.25 Å, half at 4.88 Å and half at 6.34 Å", "energy_meV_per_magnetic_atom": 3.2}]}, "structure": {"cell": {"a": 6.521, "b": 7.267, "c": 8.491, "beta": 93.33}, "sites": [["Ag", "4e", 0, 0.4927, 0.25], ["Pu", "4a", 0, 0, 0], ["F", "4e", 0, 0.8851, 0.25], ["F", "8f", -0.1461, 0.212, 0.3637], ["F", "8f", 0.1917, 0.5889, 1.0415]], "relaxed_in": "r²SCAN", "starting_structure": "a calculated one from the Alexandria database"}, "ground_state": {"method": "r²SCAN", "program": "dft", "energy_above_hull_meV_per_atom": 97}, "notes_on_the_results": {"notes": ["By their coarse meshes of k-points, the list's energies can be several meV off.", "The crystal's relaxation moved far from the starting structure.", "The magnetic order is undecided, since the lowest states are too close to rank with confidence. One of them has opposed spins and no net moment, and the values are for another.", "This is the lowest state found from 15 collinear starts. The list's distances and energies, per Pu, are from rougher runs with fewer k-points, on the structure relaxed from parallel spins. With the full k-points, and relaxed only where that promised a gain, the best other state (spins opposed in none of the pairs at 4.25 Å, half at 4.88 Å and half at 6.34 Å) lies 0.4 meV per Pu higher. The gap depends on the order: in r²SCAN and on the same k-points, another state, with opposed spins and no net moment, has a gap that is 0.08 eV wider. The list leaves out further states, from +1.7 up."]}}